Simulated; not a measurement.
{"formula": "Mo2Rh5Pt5", "space_group": "C2/m", "property": "relaxed structure and formation energy", "method": {"name": "r²SCAN", "program": "dft", "known_error": "On alloys and other crystals with few anions or none in our tests, it missed measured formation enthalpies by 0.05 eV per atom and volumes by 1.5% on average. Its competing phases and elements may have used any of our builds. Put on one zero, their energies agreed within 0.13 meV per atom in nine of ten, but about one magnetic run in fifty ended in another state."}, "notes": ["A learned potential took the relaxation's first steps, and DFT finished it. No distortion of lower symmetry was looked for, except any that an order of spins or orbitals brings, so the crystal may be unstable against one.", "The values with spin–orbit coupling rest on a further run, with no atom moved. All the others leave it out.", "The hull is built from a list of measured and predicted phases of these elements, in the same method. Most of those were relaxed by a learned potential and then loosely by DFT, which in a few left the potential's cell as it was.", "In our tests the cohesive energies of 22 transition metals missed by 0.4 eV per atom on average, and a compound carries its elements' errors in proportion.", "The states at the Fermi level are averaged over about 0.1 eV.", "A label such as Rh1 counts that element's sites, in the structure's order.", "The formation energy is relative to bcc Mo, fcc Rh and fcc Pt.", "Our list of phases has no other structure of this formula, so none was compared."], "structure": {"cell": {"a": 11.677, "b": 3.841, "c": 8.722, "beta": 116.57}, "sites": [["Mo", "4i", 0.4143, 0, 0.7421], ["Rh", "2a", 0, 0, 0], ["Rh", "4i", 0.0745, 0, 0.7496], ["Rh", "4i", 0.1666, 0, 0.4952], ["Pt", "2d", 0, 0.5, 0.5], ["Pt", "4i", 0.2444, 0, 0.2482], ["Pt", "4i", 0.3389, 0, 0.0039]], "relaxed_in": "r²SCAN", "before_relaxation": {"source": "a calculated one from the Alexandria database", "space_group": "C2/m", "cell": {"a": 11.766, "b": 3.874, "c": 8.795, "beta": 116.52}, "sites": [["Mo", "4i", 0.4146, 0, 0.743], ["Rh", "2a", 0, 0, 0], ["Rh", "4i", 0.0754, 0, 0.7495], ["Rh", "4i", 0.1665, 0, 0.4958], ["Pt", "2d", 0, 0.5, 0.5], ["Pt", "4i", 0.2446, 0, 0.2484], ["Pt", "4i", 0.3386, 0, 0.0036]]}}, "values": {"formation_energy_eV_per_atom": -0.249, "energy_above_hull_meV_per_atom": 0, "cohesive_energy_eV_per_atom": 5.82, "band_gap_eV": 0.0, "states_at_fermi_level_per_eV_per_atom": 0.74, "unenhanced_sommerfeld_coefficient_mJ_per_K2_per_mol_of_atoms": 1.75, "density_g_per_cm3": 15.97, "volume_Å3_per_atom": 14.58, "magnetic_order": "none", "formation_energy_with_spin_orbit_eV_per_atom": -0.244, "band_gap_with_spin_orbit_eV": 0.0, "states_at_fermi_level_with_spin_orbit_per_eV_per_atom": 0.78, "dimensions_of_bonding": 3, "is_polar": false, "nearest_neighbours_Å": {"Mo–Rh": 2.66, "Rh–Rh": 2.67, "Rh–Pt": 2.69, "Mo–Pt": 2.7}, "neighbours": {"Mo": "7 Rh at 2.66 to 2.78 Å and 5 Pt at 2.70 to 2.79 Å [cuboctahedron]", "Rh1": "2 Rh at 2.69 Å, 6 Pt at 2.70 Å and 4 Mo at 2.78 Å [cuboctahedron]", "Rh2": "2 Mo at 2.66 Å, 3 Rh (1 at 2.67, 1 at 2.69 and 1 at 2.87 Å) and 7 Pt at 2.72 to 2.89 Å [cuboctahedron]", "Rh3": "4 Rh (1 at 2.67, 2 at 2.71 and 1 at 2.87 Å), 3 Mo (2 at 2.67 and 1 at 2.73 Å) and 5 Pt (1 at 2.69, 2 at 2.75 and 2 at 2.77 Å) [cuboctahedron]", "Pt1": "2 Mo at 2.71 Å, 8 Rh (4 at 2.74 and 4 at 2.75 Å) and 2 Pt at 2.80 Å [cuboctahedron]", "Pt2": "6 Rh at 2.69 to 2.85 Å, 2 Mo at 2.70 Å and 4 Pt (2 at 2.75 and 2 at 2.80 Å) [cuboctahedron]", "Pt3": "5 Rh (2 at 2.70, 2 at 2.72 and 1 at 2.89 Å), 2 Mo at 2.74 and 2.79 Å and 5 Pt (2 at 2.75, 1 at 2.80 and 2 at 2.81 Å) [cuboctahedron]"}, "shortest_distances_of_other_pairs_Å": {"Mo–Mo": 3.84}, "lowest_mixture_of_other_formulas": [{"formula": "MoRh6Pt2", "space_group": "Fmm2", "share_of_atoms": 0.562, "formation_energy_eV_per_atom": -0.197, "structure_is_from": "our own calculations"}, {"formula": "MoPt2", "space_group": "Immm", "share_of_atoms": 0.25, "formation_energy_eV_per_atom": -0.387, "structure_is_from": "the Materials Project"}, {"formula": "MoRh2Pt6", "space_group": "P4_2/mnm", "share_of_atoms": 0.188, "formation_energy_eV_per_atom": -0.221, "structure_is_by_analogy": true}], "energy_above_that_mixture_meV_per_atom": 0}, "notes_on_the_results": {"notes": ["The relaxed crystal is itself among the listed phases, one from Alexandria.", "No lower state came from starting with parallel or opposed spins."]}, "run_times": {"relaxation_and_ground_state": ["The learned potential PET-MAD, first guess at the structure, which DFT may not use (12 atoms): 15 s on 4 vCPUs (AMD EPYC).", "r²SCAN single point, 2 runs (12 atoms): 13 s (200 k-points, light settings) and 19 s (54 k-points, spin-polarised) on 4 vCPUs (AMD EPYC).", "r²SCAN single point, 18 runs (12 atoms): from 11 s to 19 s (both of those: 200 k-points, spin-polarised, light settings) on 16 vCPUs (AMD EPYC), summing to 4.0 min.", "r²SCAN relaxation (12 atoms, 240 k-points, 5 steps): 15 s on 16 vCPUs (AMD EPYC).", "r²SCAN single point with band energies (12 atoms, 240 k-points, bands at 314 k-points): 22 s on 16 vCPUs (AMD EPYC).", "r²SCAN single point with density of states (12 atoms, 108 k-points, 864-point k-mesh for the density of states): 15 s on 16 vCPUs (AMD EPYC).", "r²SCAN+SOC single point with density of states (12 atoms, 108 k-points, 864-point k-mesh for the density of states): 52 s on 16 vCPUs (AMD EPYC).", "Together these used 95 vCPU-minutes."]}}